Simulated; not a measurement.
{"formula": "MgPt5", "space_group": "Cmmm", "property": "plasma frequency and Fermi velocity", "method": {"name": "r²SCAN", "program": "The DFT code and BoltzTraP2 26.3.1", "known_error": "In our tests on 28 metals, its plasma frequencies missed the measured ones by 13% in the median and were mostly too high, most of all in the magnets Fe and FeSn, at 1.7 and 2.6 times the measured."}, "notes": ["BoltzTraP2 interpolated the bands from 2448 irreducible k-points. The sums over the Fermi surface are at 300 K, without spin–orbit coupling. The plasma frequency is Drude's, unscreened. All electrons are taken to have one mean free path λ, which isn't calculated. Correlations that make electrons heavier are left out."], "structure": {"cell": {"a": 3.934, "b": 11.9, "c": 3.895}, "sites": [["Mg", "2a", 0, 0, 0], ["Pt", "2c", 0.5, 0, 0.5], ["Pt", "4i", 0, 0.3388, 0], ["Pt", "4j", 0, 0.1685, 0.5]], "relaxed_in": "r²SCAN", "starting_structure": "a calculated one from the Alexandria database"}, "values": {"plasma_frequency_eV": 4.76, "rms_fermi_velocity_1e5_m_per_s": 4.24, "resistivity_times_mean_free_path_1e-16_ohm_m2": 10.5, "lowest_plasma_frequency_eV": 3.8, "highest_plasma_frequency_eV": 5.2, "resistivity_times_mean_free_path_along_best_axis_1e-16_ohm_m2": 8.65, "resistivity_times_mean_free_path_along_worst_axis_1e-16_ohm_m2": 15.9}, "ground_state": {"method": "r²SCAN", "program": "dft", "energy_above_hull_meV_per_atom": 1, "magnetic_order": "none"}, "notes_on_the_results": {"notes": ["The plasma frequency is 5.20 eV along a, 5.15 along c and 3.80 along b, with a root mean square of 4.76. On their own k-mesh, these sums have 0.73 states per eV and atom at the Fermi level.", "The resistivity times λ is 8.65 × 10⁻¹⁶ Ω m² along a, 9.39 along c and 15.9 along b, with a harmonic mean of 10.5."]}, "run_times": {"this_property": ["r²SCAN single point with band energies, 4 runs (6 atoms, 480 k-points): from 16 s (bands at 149 k-points) to 25 s (bands at 320 k-points) on 4 vCPUs (AMD EPYC), summing to 82 s.", "r²SCAN single point with band energies, 4 runs (6 atoms, 480 k-points): from 9 s (bands at 375 k-points) to 18 s (bands at 1,224 k-points) on 16 vCPUs (AMD EPYC), summing to 54 s.", "BoltzTraP2, band interpolation and Boltzmann transport, 4 runs (6 atoms, 7 bands): from 9 s (149 irreducible k-points) to 53 s (2,448 irreducible k-points) on 4 vCPUs (AMD EPYC), summing to 84 s.", "Together these used 25 vCPU-minutes."]}}